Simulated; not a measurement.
{"formula": "Sc2MgRh4Al", "space_group": "P4/mmm", "property": "relaxed structure and formation energy", "method": {"name": "r²SCAN", "program": "dft", "known_error": "On alloys and other crystals with few anions or none in our tests, it missed measured formation enthalpies by 0.05 eV per atom and volumes by 1.5% on average. Its competing phases and elements may have used one too. Put on one zero, their energies agreed within 0.13 meV per atom in nine of ten, but about one magnetic run in fifty ended in another state."}, "notes": ["A learned potential took the relaxation's first steps, and DFT finished it. No distortion of lower symmetry was looked for, except any that an order of spins or orbitals brings, so the crystal may be unstable against one.", "The hull is built from a list of measured and predicted phases of these elements, in the same method. Most of those were relaxed by a learned potential and then loosely by DFT, which in a few left the potential's cell as it was.", "In our tests the cohesive energies of 22 transition metals missed by 0.4 eV per atom on average, and a compound carries its elements' errors in proportion.", "The states at the Fermi level are averaged over about 0.1 eV.", "A label such as Sc1 counts that element's sites, in the structure's order.", "Our list of phases has no other structure of this formula, so none was compared."], "values": {"formation_energy_eV_per_atom": -1.006, "energy_above_hull_meV_per_atom": 3, "cohesive_energy_eV_per_atom": 5.4, "band_gap_eV": 0.0, "states_at_fermi_level_per_eV_per_atom": 0.3, "unenhanced_sommerfeld_coefficient_mJ_per_K2_per_mol_of_atoms": 0.72, "density_g_per_cm3": 7.55, "volume_Å3_per_atom": 15.19, "magnetic_order": "none", "dimensions_of_bonding": 3, "is_polar": false, "nearest_neighbours_Å": {"Rh–Al": 2.67, "Sc–Rh": 2.67, "Mg–Rh": 2.73}, "neighbours": {"Sc1": "8 Rh at 2.67 Å, 4 Al at 3.12 Å and 2 Mg at 3.13 Å", "Sc2": "8 Rh at 2.73 Å, 4 Mg at 3.12 Å and 2 Al at 3.13 Å", "Mg": "8 Rh at 2.73 Å and 6 Sc (4 at 3.12 and 2 at 3.13 Å)", "Rh": "4 Sc (2 at 2.67 and 2 at 2.73 Å), 2 Al at 2.67 Å, 2 Mg at 2.73 Å and 5 Rh (1 at 3.03 and 4 at 3.12 Å)", "Al": "8 Rh at 2.67 Å and 6 Sc (4 at 3.12 and 2 at 3.13 Å)"}, "lowest_mixture_of_other_formulas": [{"formula": "Sc2MgRh3", "space_group": "P-3m1", "share_of_atoms": 0.6, "formation_energy_eV_per_atom": -0.94, "structure_is_by_analogy": true}, {"formula": "MgRh4Al3", "space_group": "P4/mmm", "share_of_atoms": 0.2, "formation_energy_eV_per_atom": -1.063, "structure_is_from": "Alexandria"}, {"formula": "ScRh2Al", "space_group": "Fm-3m", "share_of_atoms": 0.2, "formation_energy_eV_per_atom": -1.161, "structure_is_from": "the Materials Project"}], "energy_above_that_mixture_meV_per_atom": 3}, "structure": {"cell": {"a": 4.408, "c": 6.255}, "sites": [["Sc", "1a", 0, 0, 0], ["Sc", "1d", 0.5, 0.5, 0.5], ["Mg", "1b", 0, 0, 0.5], ["Rh", "4i", 0, 0.5, 0.2424], ["Al", "1c", 0.5, 0.5, 0]], "relaxed_in": "r²SCAN", "before_relaxation": {"source": "a calculated one from the Open Quantum Materials Database", "space_group": "P4/mmm", "cell": {"a": 4.44, "c": 6.293}, "sites": [["Sc", "1a", 0, 0, 0], ["Sc", "1d", 0.5, 0.5, 0.5], ["Mg", "1b", 0, 0, 0.5], ["Rh", "4i", 0, 0.5, 0.2422], ["Al", "1c", 0.5, 0.5, 0]]}}, "notes_on_the_results": {"notes": ["The formation energy is relative to hcp Sc (ferromagnetic in r²SCAN, unlike the real metal; the moments lower it by about 40 meV per atom), hcp Mg, fcc Rh and fcc Al.", "The relaxed crystal is itself among the listed phases, one from OQMD.", "No lower state came from starting with parallel spins."]}, "run_times": {"relaxation_and_ground_state": ["The learned potential PET-MAD, first guess at the structure, which DFT may not use (8 atoms): 13 s on 4 vCPUs (AMD EPYC).", "r²SCAN single point, 5 runs (8 atoms): from 9 s (72 k-points, spin-polarised) to 15 s (720 k-points) on 4 vCPUs (AMD EPYC), summing to 53 s.", "r²SCAN relaxation (8 atoms, 294 k-points, 5 steps): 11 s on 4 vCPUs (AMD EPYC).", "r²SCAN relaxation (8 atoms, 720 k-points, 4 steps): 9 s on 16 vCPUs (AMD EPYC).", "r²SCAN single point with band energies (8 atoms, 392 k-points, bands at 186 k-points): 17 s on 4 vCPUs (AMD EPYC).", "Together these used 8.7 vCPU-minutes."]}}